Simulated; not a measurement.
{"formula": "Ni6RhPt5", "space_group": "Immm", "property": "plasma frequency and Fermi velocity", "method": {"name": "r²SCAN", "program": "The DFT code and BoltzTraP2 26.3.1", "known_error": "In our tests on 28 metals, its plasma frequencies missed the measured ones by 13% in the median and were mostly too high, most of all in the magnets Fe and FeSn, at 1.7 and 2.6 times the measured."}, "notes": ["The sums over the Fermi surface are at 300 K, without spin–orbit coupling. The plasma frequency is Drude's, unscreened. All electrons are taken to have one mean free path λ, which isn't calculated. Correlations that make electrons heavier are left out.", "These are the figures of the magnetic order that is given, and can change much with that order.", "The remaining notes are on the crystal's structure and ground state.", "The magnetic orders were compared without spin–orbit coupling, which is strong on Rh, and can change which is lowest.", "r²SCAN can give a metal moments that are too large, or that the real one lacks, and can choose the wrong order."], "caution": "Some of these results are doubtful; see the notes after them.", "structure": {"cell": {"a": 3.817, "b": 7.143, "c": 11.455}, "sites": [["Ni", "4g", 0, 0.2473, 0], ["Ni", "8l", 0, 0.2513, 0.3339], ["Rh", "2b", 0, 0.5, 0.5], ["Pt", "2c", 0.5, 0.5, 0], ["Pt", "4i", 0, 0, 0.1648], ["Pt", "4j", 0.5, 0, 0.3337]], "relaxed_in": "r²SCAN", "starting_structure": "a calculated one from the Alexandria database"}, "values": {"plasma_frequency_eV": 6.02, "rms_fermi_velocity_1e5_m_per_s": 4.16, "resistivity_times_mean_free_path_1e-16_ohm_m2": 6.96, "lowest_plasma_frequency_eV": 5.58, "highest_plasma_frequency_eV": 6.35, "resistivity_times_mean_free_path_along_best_axis_1e-16_ohm_m2": 6.54, "resistivity_times_mean_free_path_along_worst_axis_1e-16_ohm_m2": 7.25, "spin_polarisation_of_current_percent": 22}, "ground_state": {"method": "r²SCAN", "program": "dft", "energy_above_hull_meV_per_atom": 7, "magnetic_order": "ferromagnetic"}, "notes_on_the_results": {"notes": ["The plasma frequency is 6.35 eV along a, 6.11 along c and 5.58 along b, with a root mean square of 6.02.", "The resistivity times λ is 6.54 × 10⁻¹⁶ Ω m² along a, 7.14 along c and 7.25 along b, with a harmonic mean of 6.96.", "The mean plasma frequency is 4.71 eV for the majority spin and 3.76 eV for the minority spin, which add in squares. In these sums the two spins have 0.20 and 0.84 states per eV and atom, with root-mean-square velocities of 7.44 and 2.88 × 10⁵ m/s. With one relaxation time, the current's spin polarisation is 22%, in favour of the majority spin.", "A check of the slopes at some points suggests that the interpolation makes the plasma frequency about 3% too low."]}, "run_times": {"this_property": ["r²SCAN single point with band energies, 64 runs (12 atoms, 540 k-points, spin-polarised): from 33 s (bands at 336 k-points) to 3.3 min (bands at 280 k-points) on 16 vCPUs, summing to 70 min.", "BoltzTraP2, band interpolation and Boltzmann transport, 4 runs (12 atoms, 24 bands): from 18 s (98 irreducible k-points) to 35 s (1,513 irreducible k-points) on 4 vCPUs (AMD EPYC), summing to 1.8 min.", "BoltzTraP2, band interpolation and Boltzmann transport, 2 runs (12 atoms, 24 bands): 91 s (4,246 irreducible k-points) and 10 min (12,423 irreducible k-points) on 32 vCPUs (Intel Xeon).", "Together these used 25 vCPU-hours."]}}